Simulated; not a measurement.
{"formula": "Fr8AmO6", "space_group": "R-3", "property": "relaxed structure and formation energy", "method": {"name": "r²SCAN+rVV10", "program": "dft", "known_error": "On compounds of Pa to Cm in our tests, with or without rVV10, it missed over 50 measured formation enthalpies by 0.07 to 0.08 eV per atom and 147 volumes by 2.2% on average. Its competing phases and elements may have used any of our builds. Put on one zero, their energies agreed within 0.13 meV per atom in nine of ten, but about one magnetic run in fifty ended in another state."}, "notes": ["DFT took every step of the relaxation. No distortion of lower symmetry was looked for, except any that an order of spins or orbitals brings, so the crystal may be unstable against one.", "The hull is built from a list of measured and predicted phases of these elements, in the same method. Most of those were relaxed by a learned potential and then loosely by DFT, which in a few left the potential's cell as it was.", "The density takes Am's mass number as 243.", "A label such as Fr1 counts that element's sites, in the structure's order.", "Our list of phases has no other structure of this formula, so none was compared.", "Nearly all the compounds of Am and Fr from which the hull is built are copies of like elements' compounds, so a missing competing phase is likelier than usual.", "A partly filled 5f shell has several states in r²SCAN, and a calculation can end in one that is up to 0.1 eV per atom above the lowest, with another gap and another ranking of the magnetic orders. In our tests, r²SCAN's volumes for metals with moments on americium ran from 4 to 15% too large. In our tests against measurement, r²SCAN bound trivalent americium too weakly, by about 0.8 eV for each Am atom, and tetravalent by 0.4. So it can make americium divalent where it really isn't.", "The moments on americium are the spins alone, without the orbital moment. In trivalent americium, the usual kind, the orbital moment cancels the spin, so americium may really have no moment.", "Francium and americium have no stable isotopes, so this crystal is radioactive.", "Without a U, r²SCAN+rVV10 can turn an insulating oxide or halide with moments into a metal.", "r²SCAN+rVV10 can give a metal moments that are too large, or that the real one lacks, and can choose the wrong order."], "caution": "Some of these results are doubtful; see the notes after them.", "structure": {"cell": {"a": 7.263, "c": 29.333}, "sites": [["Fr", "6c", 0, 0, 0.3332], ["Fr", "18f", -0.0009, 0.3332, 0.2302], ["Am", "3a", 0, 0, 0], ["O", "18f", 0.0016, 0.2459, 0.0486]], "relaxed_in": "r²SCAN+rVV10", "before_relaxation": {"source": "a guess, made by putting other elements into another crystal's structure, with its cell estimated from like compounds, by learned potentials and a fit to DFT's volumes", "space_group": "R-3", "cell": {"a": 7.655, "c": 26.082}, "sites": [["Fr", "6c", 0, 0, 0.3352], ["Fr", "18f", 0.0108, 0.3196, 0.2246], ["Am", "3a", 0, 0, 0], ["O", "18f", 0.0109, 0.2583, 0.0552]]}}, "values": {"formation_energy_eV_per_atom": -1.543, "energy_above_hull_meV_per_atom": 40, "band_gap_eV": 0.0, "states_at_fermi_level_per_eV_per_atom": 0.09, "unenhanced_sommerfeld_coefficient_mJ_per_K2_per_mol_of_atoms": 0.22, "density_g_per_cm3": 7.89, "volume_Å3_per_atom": 29.77, "magnetic_order": "antiferromagnetic", "kind_of_order_is_decided_in_this_method": false, "net_moment_μB_per_formula_unit": 0.0, "dimensions_of_bonding": 2, "is_polar": false, "nearest_neighbours_Å": {"Am–O": 2.28, "Fr–O": 2.69}, "neighbours": {"Fr1": "6 O (3 at 3.13 and 3 at 3.15 Å)", "Fr2": "3 O (1 at 2.69, 1 at 2.70 and 1 at 3.46 Å, the nearest two 70° apart) [FrO₃, with angles of 70 and 103°]", "Am": "6 O at 2.28 Å [AmO₆ octahedron, angles 85 to 95°]", "O": "1 Am at 2.28 Å and 5 Fr (2 at 2.69 to 2.70 and 3 at 3.13 to 3.46 Å)"}, "shortest_distances_of_other_pairs_Å": {"Fr–Am": 3.87, "Fr–Fr": 3.87}, "lowest_mixture_of_other_formulas": [{"formula": "Fr4AmO4", "space_group": "C2/m", "share_of_atoms": 0.6, "formation_energy_eV_per_atom": -1.875, "structure_is_by_analogy": true}, {"formula": "Fr2O", "space_group": "R-3m", "share_of_atoms": 0.4, "formation_energy_eV_per_atom": -1.147, "structure_is_by_analogy": true}], "energy_above_that_mixture_meV_per_atom": 40}, "notes_on_the_results": {"notes": ["The states at the Fermi level are averaged over about 0.1 eV. Its bands overlap so little that this average may be what gives it most of them, so they and the Sommerfeld coefficient are only rough.", "The strongest bonds, judged by their lengths, form layers, and the shortest contact between those is Fr–Fr at 4.44 Å.", "The formation energy is relative to bcc Fr (a calculated form, as the solid has never been made), double hcp Am (antiferromagnetic in r²SCAN+rVV10, unlike the real metal) and O₂ molecules.", "The magnetic order is undecided, since the lowest states are too close to rank with confidence.", "It has no gap, as the valence and conduction bands overlap, by at least 0.12 eV. Spin–orbit coupling, which is left out, splits the 5f bands of americium, and DFT can miss strong correlation in them, so the real states at the Fermi level may be quite different.", "A further run with spin–orbit coupling didn't finish."]}, "run_times": {"relaxation_and_ground_state": ["r²SCAN+rVV10 single point, 2 runs (15 atoms, spin-polarised): 80 s (32 k-points, light settings) and 1.9 min (25 k-points) on 4 vCPUs (Intel Xeon).", "r²SCAN+rVV10 single point, 19 runs (spin-polarised): from 37 s (15 atoms, 32 k-points, light settings) to 14 min (30 atoms, 128 k-points) on 16 vCPUs (Intel Xeon), summing to 38 min.", "r²SCAN+rVV10 single point (30 atoms, 128 k-points, spin-polarised): 15 min on 32 vCPUs (Intel Xeon).", "r²SCAN+rVV10 relaxation, 2 runs (15 atoms, spin-polarised): 3.1 min (81 k-points, 4 steps) and 4.5 min (50 k-points, 12 steps) on 16 vCPUs (Intel Xeon).", "r²SCAN+rVV10 single point with band energies, 2 runs (30 atoms, 128 k-points, spin-polarised): 15 min (bands at 44 k-points) and 23 min (bands at 178 k-points) on 16 vCPUs (Intel Xeon).", "r²SCAN+rVV10 single point with band energies, 2 runs (30 atoms, 128 k-points, spin-polarised): 17 min (bands at 44 k-points) and 18 min (bands at 178 k-points) on 32 vCPUs (Intel Xeon).", "r²SCAN+rVV10 single point with density of states (30 atoms, 24 k-points, 192-point k-mesh for the density of states, spin-polarised): 5.2 min on 16 vCPUs (Intel Xeon).", "r²SCAN+rVV10+SOC single point with density of states (30 atoms, 24 k-points, 192-point k-mesh for the density of states): 4.0 h on 16 vCPUs (Intel Xeon).", "r²SCAN+rVV10+SOC single point with band energies, unfinished (30 atoms, 24 k-points, bands at 12 k-points): 5.0 h on 16 vCPUs (Intel Xeon).", "Together these used 193 vCPU-hours."]}}